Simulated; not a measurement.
{"formula": "UOs3B2", "space_group": "P6/mmm", "property": "Mössbauer parameters", "of": {"nucleus": "189Os"}, "method": {"name": "r²SCAN", "program": "dft", "known_error": "These runs use the DFT code's usual PAW data, as the ground state did."}, "notes": ["The parameters are for atoms at rest. Velocities are for the γ ray of 36.2 keV. The coupling is eQVzz, for the ground level's tabulated quadrupole moment Q of +860 mb (Stone, IAEA, INDC(NDS)-0833, 2021).", "The hyperfine field rests on the calculated magnetic order, leaves out its orbital and dipolar parts, which can be as large, and isn't given as a value. It has hardly been tested at this nucleus, and may be several times off.", "The isomer shift is against a source of ¹⁸⁹Ir, from the density at the nucleus by a straight line that is fitted to the measured shifts of 5 sites. So few sites, none of them in an alloy, make the known error itself unsure, and three of them are complex ions, which we calculated in salts of our own choice. We haven't compared this nucleus's calculated couplings with measured ones.", "Spin–orbit coupling is left out, which can move the gradients at and beside U and Os. In our tests it moved some heavy elements' by next to nothing, and Bi's in Bi₂Se₃ by over half.", "The gradients are those of the magnetic state, whose order, uneven filling of the orbitals or slight distortion can give a site a gradient or an asymmetry that the structure's symmetry forbids.", "A range runs over a site's atoms, which the magnetic state makes differ.", "The remaining notes are on the crystal's structure and ground state.", "A partly filled 5f shell has several states in r²SCAN, and a calculation can end in one that is up to 0.1 eV per atom above the lowest, with another gap and another ranking of the magnetic orders. In our tests, r²SCAN's volumes for metals with moments on uranium ran from 4% too small to 7% too large.", "DFT can miss strong correlation in the 5f bands of uranium, so the real states at the Fermi level may be quite different.", "r²SCAN can give a metal moments that are too large, or that the real one lacks, and can choose the wrong order."], "caution": "The crystal's structure or ground state is in some doubt; see the notes after the results.", "values": {"sites": {"Os": {"isomer_shift_mm_per_s": -0.17, "quadrupole_coupling_mm_per_s": {"from": -8.45, "to": -8.15}, "Vzz_1e21_V_per_m2": {"from": -11.9, "to": -11.4}, "asymmetry": {"from": 0.75, "to": 0.77}, "Vzz_axis": "at right angles to c", "contact_hyperfine_field_T": null}}}, "structure": {"cell": {"a": 5.529, "c": 2.984}, "sites": [["U", "1a", 0, 0, 0], ["Os", "3g", 0.5, 0, 0.5], ["B", "2c", "1/3", "2/3", 0]], "relaxed_in": "r²SCAN", "starting_structure": "a measured one from the Crystallography Open Database"}, "ground_state": {"method": "r²SCAN", "program": "dft", "energy_above_hull_meV_per_atom": 0, "magnetic_order": "antiferromagnetic"}, "notes_on_the_results": {"notes": ["At Os the calculation gives a contact hyperfine field of size 0.0 to 13.7 T.", "By Löwdin's projections in the DFT code, Os's d orbitals hold 6.84 electrons, and dxy + dx²−y² − (dxz + dyz)/2 − dz² is +0.20, with z along the axis of Vzz. These counts move charge from anions to cations, so they compare only between sites with like neighbours, and to about 0.03 electron. A positive imbalance makes Vzz more positive, but uneven p orbitals, which aren't counted, often outweigh it.", "The remaining notes are on the crystal's structure and ground state.", "The ground state's moments on uranium are the spins alone, without the orbital moments that spin–orbit coupling brings. The real moments on uranium, and their order, may be quite different, and in many such metals they vanish."]}, "run_times": {"this_property": ["r²SCAN single point with electric field gradients (12 atoms, 1,200 k-points, spin-polarised): 66 s on 16 vCPUs (Intel Xeon).", "r²SCAN single point with electric field gradients on a coarser k-mesh as a check (12 atoms, 546 k-points, spin-polarised): 4.7 min on 4 vCPUs (Intel Xeon).", "r²SCAN single point (12 atoms, 850 k-points, spin-polarised): 73 s on 16 vCPUs (AMD EPYC).", "Together these used 56 vCPU-minutes."]}}